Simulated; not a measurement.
{"formula": "RbCdGaF6", "space_group": "Imma", "property": "Bader charges", "method": {"name": "r²SCAN, with Bader's analysis of the density", "program": "our DFT code", "known_error": "In our tests on over 100 crystals, our DFT code's and VASP's mean charges of an element differed by 0.01 e in the median, and by about 0.3 e at most, in perchlorates, where our DFT code's match a calculation with all the electrons."}, "notes": ["A Bader charge is not an oxidation state: in a salt it's usually smaller, and in an alloy it also counts how the atoms share the space.", "Our own script averages the atoms' charges, and gives any maximum of the density on a bond between two like atoms of a non-metal or metalloid to those atoms.", "The remaining notes are on the crystal's structure and ground state.", "The gap of a halide in r²SCAN is typically 25 to 35% too narrow, by our tests."], "structure": {"cell": {"a": 7.443, "b": 7.449, "c": 10.087}, "sites": [["Rb", "4e", 0, 0.25, 0.6517], ["Cd", "4c", 0.25, 0.25, 0.25], ["Ga", "4a", 0, 0, 0], ["F", "4e", 0, 0.25, 0.3572], ["F", "4e", 0, 0.25, 1.0299], ["F", "16j", 0.1774, -0.0123, 0.1315]], "relaxed_in": "r²SCAN", "starting_structure": "a calculated one from the Alexandria database"}, "values": {"mean_charges_e": {"Rb": 0.93, "Cd": 1.52, "Ga": 2.21, "F": -0.78}, "mean_basin_volumes_Å3": {"Rb": 27.6, "Cd": 14.6, "Ga": 6.3, "F": 15.0}}, "ground_state": {"method": "r²SCAN", "program": "our DFT code", "energy_above_hull_meV_per_atom": 19, "magnetic_order": "none"}, "run_times": {"this_property": ["Our DFT code, r²SCAN single point with Bader charges (18 atoms, 5×5×5 k-mesh): 24 s on 4 vCPUs (Intel Xeon)."]}}